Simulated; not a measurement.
{"property": "hyperfine couplings of a paramagnetic defect, as ESR and ENDOR would see them", "host": "hafnon, HfSiO₄", "formula": "HfSiO4", "defect": "Ti on a site of Hf next to a vacancy of Si", "symbol": "Ti_Hf–v_Si", "charge": -3, "spin_S": "1/2", "method": "Every coupling is calculated by DFT, and not measured, in the plane-wave PAW program VASP 6.6.1 (a patched build), with the tensors as in Szász, Hornos, Marsman and Gali (Phys. Rev. B 88, 075202). Each is under its method's name: the screened hybrid HSE06; DD-PBE0, an unscreened hybrid with a share of 1/ε∞ = 0.269 of exact exchange (with ε∞ from r²SCAN in our DFT code); the meta-GGA r²SCAN; or the GGA PBEsol. With less exact exchange a trapped carrier tends to spread further. The cell has 180 sites, on r²SCAN's lattice from our DFT code, with the Γ point alone, a cutoff of 400 eV and the PAW files Hf_sv, O, Si_GW and Ti_sv. The starting structure and the spin came from an earlier search over sites, shapes and spins, in r²SCAN and HSE06 in our DFT code. HSE06 relaxed it at that spin, aiming at forces under 0.05 eV/Å. Each method was then made self-consistent at that one structure and spin, from HSE06's orbitals. The contact term includes VASP's perturbative term for the core's polarisation at O and Ti, which VASP finds with a GGA's potential in every method. It leaves out the frozen core's polarisation at Hf and Si. No quadrupole coupling is given for Hf, as the field gradient there depends too much on the PAW file or on spin–orbit coupling. The calculation is scalar-relativistic, with no spin–orbit coupling, and so has no g shift and no orbital term. It has no vibrations either. Nuclear spins, moments and abundances are from EasySpin's table, after Stone (IAEA INDC(NDS)-0658 and 0650).", "lab_check": "For nuclei other than transition-metal guests' own, the method passed its check against 73 measured couplings of 45 centres: HSE06's median error in a coupling's size was 7%, with 65 within 30%. DD-PBE0's was 7%, r²SCAN's 10% and PBEsol's 19%. HSE06's median error in 16 measured quadrupole couplings' sizes was 8%, and 58 of 71 centres had the point group of their source's model. Signs weren't checked, and many of the measured values were read from abstracts or from others' tables. Another 8 measured centres have no finished calculation.", "known_error": "In tests in HSE06 on a few centres, the largest coupling of the atom with the most spin changed by up to 7% in a cell twice as large (5 centres, in SiC, AlN, Si₃N₄ and HfO₂), by up to 3% with a higher cutoff and finer grids (9 centres), and by under 1% when relaxed further (10). In the first two of those tests, weaker couplings changed by up to 11% and 6%. All of those were at the Γ point. For five more centres in smaller cells of InGaZnO₄, In₂O₃ and ZnO, three of them at a mean-value point, the higher cutoff and finer grids changed none by over 4%. In narrower gaps the spin reaches further, and the errors are larger: for Se⁺ in Si, in PBEsol, 512 sites on a mesh changed the nearest Si's coupling by about 20%, and a weaker one by over a factor of two. Each PAW file was tested on a few small radicals or free ions, against all-electron X2C in PySCF in the same functional, with the coupling's operator by our own code. Each isotope below has VASP's error in a for the worst test with s-like spin, and for the worst with pure p or d spin, whose a comes from polarisation alone, where there was such a test. Those errors are percentages of the all-electron HSE06 value, and a positive one lies on the side away from zero. With p or d spin, much of r²SCAN's and PBEsol's difference from HSE06 in a is this error in the core's treatment, so b and the atoms' spins compare the functionals more fairly. The field gradients weren't tested in that way. Quadrupole couplings of B, Zn, Ga, Ge and In may be somewhat off. Searching 61 defects again, with three times the random moves, found a lower state at 7 of their 183 stable charges (4%).", "definitions": "Couplings are for H = S·A·I, with the state's whole spin S, and include the sign of the isotope's magnetic moment. The isotropic part a is the contact term. The axial part b is half of the dipolar principal value of largest size, so an axial tensor has a + 2b along its axis and a − b across it. At g = 2, 28.0 MHz splits a line by 1 mT. Vzz is the electric field gradient's principal value of largest size, and η is |Vxx − Vyy|/|Vzz|. In the methods other than HSE06, b and Vzz are from the principal values whose axes lie nearest to HSE06's. An atom's spin is the net spin, in electrons, of all the space that is nearer to it than to any other atom, so a vacancy's is shared among its neighbours. The parts by angular momentum are those within its PAW sphere, which misses much of a diffuse orbital and can take in some of a neighbour's. Places are in Å from the defect's middle. They and the axes are in the Cartesian frame of the primitive cell below. A small v is a vacancy.", "structure_in_HSE06": {"in_words": "One Ti lies 0.79 Å from an 8-fold site of Hf, with 6 O at 1.75 to 2.39 Å. A 4-fold site of Si is empty, 2.20 Å from the Ti.", "atoms_as_element_x_y_z_spin": ["Ti 0.00 0.00 1.10 0.00", "O 1.30 0.03 -0.07 0.01", "O -1.30 0.04 -0.07 0.01", "O 0.00 -1.29 -2.35 0.02", "O 0.00 1.31 -2.39 0.87", "O 0.00 -2.02 1.44 0.00", "O 0.00 2.02 1.45 0.00", "O 2.07 0.00 2.28 0.00", "O -2.08 -0.01 2.28 0.00", "Hf 0.00 -0.14 -3.95 -0.01"]}, "spin_on_all_atoms_by_element": {"HSE06": {"Hf": -0.01, "O": 1.0, "Si": 0.01, "Ti": 0.0}, "DD-PBE0": {"Hf": -0.01, "O": 1.0, "Si": 0.01, "Ti": 0.0}, "r²SCAN": {"Hf": -0.01, "O": 1.0, "Si": 0.01, "Ti": 0.0}, "PBEsol": {"Hf": 0.0, "O": 0.99, "Si": 0.01, "Ti": 0.0}}, "isotopes": {"⁴⁷Ti": {"I": "5/2", "γ/2π_MHz/T": -2.404, "Q_barn": 0.302, "natural_abundance_percent": 7.44, "tests_on_radicals": {"with pure d spin": {"all_electron_a_in_HSE06_MHz": 54.8, "VASP's_error_percent": {"HSE06": 21, "r²SCAN": -7}}, "with s-like spin": {"all_electron_a_in_HSE06_MHz": -40.1, "VASP's_error_percent": {"HSE06": -18, "r²SCAN": 28, "PBEsol": -20}}, "VASP's_error_in_b_in_HSE06_percent": 6}}, "¹⁷O": {"I": "5/2", "γ/2π_MHz/T": -5.774, "Q_barn": -0.0256, "natural_abundance_percent": 0.038, "tests_on_radicals": {"with s-like spin": {"all_electron_a_in_HSE06_MHz": -275, "VASP's_error_percent": {"HSE06": 3, "r²SCAN": 15, "PBEsol": 6}}, "with pure p spin": {"all_electron_a_in_HSE06_MHz": -58.8, "VASP's_error_percent": {"HSE06": 5, "r²SCAN": 69, "PBEsol": 19}}, "VASP's_error_in_b_in_HSE06_percent": 2}}, "²⁹Si": {"I": "1/2", "γ/2π_MHz/T": -8.465, "natural_abundance_percent": 4.6832, "tests_on_radicals": {"with s-like spin": {"all_electron_a_in_HSE06_MHz": -416, "VASP's_error_percent": {"HSE06": 1, "r²SCAN": -5, "PBEsol": 2}}, "with pure p spin": {"all_electron_a_in_HSE06_MHz": -145, "VASP's_error_percent": {"HSE06": 3, "r²SCAN": -15, "PBEsol": 8}}, "VASP's_error_in_b_in_HSE06_percent": -1}}, "¹⁷⁷Hf": {"I": "7/2", "γ/2π_MHz/T": 1.728, "Q_barn": 3.37, "natural_abundance_percent": 18.6, "tests_on_radicals": {"with pure d spin": "none", "with s-like spin": {"all_electron_a_in_HSE06_MHz": 511, "VASP's_error_percent": {"HSE06": 10, "r²SCAN": 10, "PBEsol": 12}}, "VASP's_error_in_b_in_HSE06_percent": -7}}}, "about_the_shells": "No symmetry was imposed on the runs. The approximate point group has those of the crystal's operations that keep the nearby atoms within 0.07 Å (0.2 Å in a flexible network, if its bonds match), and the main spins and their couplings within 15%, in HSE06 or on a mesh if one was run. Spins and tensors are averaged over it, since the supercell and its k-point often have less symmetry than the defect. Where they split like nuclei by more than that, the group found is too low. A shell is the nuclei of one element that lie about as far from the defect's middle and whose principal values match within about 5% of the largest, by symmetry or by chance. Its values are their mean, and its place, neighbours and axis are those of one of them. Only the defect's own atoms, those with the most spin and the most strongly coupled are given, and none that lies nearly as close to the defect's image in the next cell. The values are for one frozen structure, whose spin can be gathered on fewer atoms than ESR finds. A real centre that hops or tunnels between like distortions shows their average, and one on another of the host's sites may differ.", "approximate_point_group": "Cs", "shells": [{"nucleus": "⁴⁷Ti", "count": 1, "role": "the defect's own", "place_Å": "0.00 0.00 1.10", "from_the_nearest_atom_with_the_most_spin_Å": 3.73, "neighbours": "6 O at 1.75 to 2.39 Å", "spin_on_each_atom": {"HSE06": 0.002, "DD-PBE0": 0.001, "r²SCAN": 0.002, "PBEsol": 0.004}, "spin_in_its_sphere_in_HSE06": {"d": 0.002}, "isotropic_a_MHz": {"HSE06": 0.15, "DD-PBE0": 0.14, "r²SCAN": -0.05, "PBEsol": 0.03}, "core's_part_of_a_in_HSE06_MHz": 0.08, "axial_b_MHz": {"HSE06": -0.12, "DD-PBE0": -0.12, "r²SCAN": -0.12, "PBEsol": -0.14}, "principal_values_in_HSE06_MHz": [0.34, 0.21, -0.08], "axis_of_b_in_HSE06": "0.00 -0.39 0.92", "quadrupole_coupling_eQVzz/h_MHz": {"HSE06": -22.8, "DD-PBE0": -22.7, "r²SCAN": -22.5, "PBEsol": -25.2}, "η_in_HSE06": 0.5}, {"nucleus": "¹⁷O", "count": 1, "role": "the one with the most spin in HSE06", "place_Å": "0.00 1.31 -2.39", "neighbours": "2 Hf at 2.05 to 2.12 Å and 1 O at 2.21 Å", "spin_on_each_atom": {"HSE06": 0.868, "DD-PBE0": 0.873, "r²SCAN": 0.838, "PBEsol": 0.756}, "spin_in_its_sphere_in_HSE06": {"s": 0.015, "p": 0.707}, "isotropic_a_MHz": {"HSE06": -65.1, "DD-PBE0": -66.4, "r²SCAN": -116, "PBEsol": -45.9}, "core's_part_of_a_in_HSE06_MHz": 112, "axial_b_MHz": {"HSE06": -131, "DD-PBE0": -131, "r²SCAN": -128, "PBEsol": -113}, "principal_values_in_HSE06_MHz": [-326, 66.7, 64.4], "axis_of_b_in_HSE06": "0.00 -0.39 0.92", "quadrupole_coupling_eQVzz/h_MHz": {"HSE06": -14.7, "DD-PBE0": -14.8, "r²SCAN": -14.0, "PBEsol": -12.2}, "η_in_HSE06": 0.27}, {"nucleus": "¹⁷O", "count": 1, "place_Å": "0.00 2.06 -4.47", "from_the_nearest_atom_with_the_most_spin_Å": 2.21, "neighbours": "1 Si at 1.62 Å and 2 Hf at 2.26 to 2.27 Å", "spin_on_each_atom": {"HSE06": 0.084, "DD-PBE0": 0.082, "r²SCAN": 0.091, "PBEsol": 0.111}, "spin_in_its_sphere_in_HSE06": {"s": 0.01, "p": 0.07}, "isotropic_a_MHz": {"HSE06": -83.6, "DD-PBE0": -83.8, "r²SCAN": -86.3, "PBEsol": -73.9}, "core's_part_of_a_in_HSE06_MHz": 10.2, "axial_b_MHz": {"HSE06": -14.0, "DD-PBE0": -13.7, "r²SCAN": -15.3, "PBEsol": -17.5}, "principal_values_in_HSE06_MHz": [-112, -69.7, -69.4], "axis_of_b_in_HSE06": "0.00 -0.23 0.97", "quadrupole_coupling_eQVzz/h_MHz": {"HSE06": -3.93, "DD-PBE0": -3.9, "r²SCAN": -3.89, "PBEsol": -4.09}, "η_in_HSE06": 0.88}, {"nucleus": "²⁹Si", "count": 1, "place_Å": "0.01 3.26 -5.56", "from_the_nearest_atom_with_the_most_spin_Å": 3.72, "neighbours": "4 O at 1.62 to 1.63 Å", "spin_on_each_atom": {"HSE06": 0.01, "DD-PBE0": 0.01, "r²SCAN": 0.011, "PBEsol": 0.012}, "spin_in_its_sphere_in_HSE06": {"s": 0.003, "p": 0.007, "d": 0.003}, "isotropic_a_MHz": {"HSE06": -26.8, "DD-PBE0": -26.6, "r²SCAN": -28.9, "PBEsol": -29.3}, "axial_b_MHz": {"HSE06": -2.92, "DD-PBE0": -2.88, "r²SCAN": -3.09, "PBEsol": -3.32}, "principal_values_in_HSE06_MHz": [-32.6, -24.0, -23.7], "axis_of_b_in_HSE06": "0.00 0.85 -0.53"}, {"nucleus": "¹⁷O", "count": 1, "place_Å": "0.00 -1.29 -2.35", "from_the_nearest_atom_with_the_most_spin_Å": 2.6, "neighbours": "2 Hf at 1.92 to 1.97 Å", "spin_on_each_atom": {"HSE06": 0.016, "DD-PBE0": 0.015, "r²SCAN": 0.024, "PBEsol": 0.05}, "spin_in_its_sphere_in_HSE06": {"s": 0.001, "p": 0.015}, "isotropic_a_MHz": {"HSE06": -8.27, "DD-PBE0": -8.17, "r²SCAN": -10.3, "PBEsol": -13.2}, "core's_part_of_a_in_HSE06_MHz": 2.33, "axial_b_MHz": {"HSE06": -3.34, "DD-PBE0": -3.19, "r²SCAN": -4.54, "PBEsol": -7.99}, "principal_values_in_HSE06_MHz": [-14.9, -5.1, -4.76], "axis_of_b_in_HSE06": "0.00 1.00 0.04", "quadrupole_coupling_eQVzz/h_MHz": {"HSE06": 2.04, "DD-PBE0": 2.06, "r²SCAN": 1.99, "PBEsol": 1.62}, "η_in_HSE06": 0.1}, {"nucleus": "¹⁷⁷Hf", "count": 1, "place_Å": "0.00 3.35 -2.60", "from_the_nearest_atom_with_the_most_spin_Å": 2.05, "neighbours": "8 O at 2.05 to 2.27 Å", "spin_on_each_atom": {"HSE06": -0.005, "DD-PBE0": -0.005, "r²SCAN": -0.005, "PBEsol": -0.002}, "spin_in_its_sphere_in_HSE06": {"p": 0.001, "d": -0.005}, "isotropic_a_MHz": {"HSE06": -9.74, "DD-PBE0": -9.63, "r²SCAN": -9.43, "PBEsol": -7.11}, "axial_b_MHz": {"HSE06": 2.5, "DD-PBE0": 2.49, "r²SCAN": 2.48, "PBEsol": 2.72}, "principal_values_in_HSE06_MHz": [-12.4, -12.1, -4.74], "axis_of_b_in_HSE06": "0.00 0.99 -0.10"}, {"nucleus": "¹⁷⁷Hf", "count": 1, "place_Å": "0.00 -3.19 -2.63", "from_the_nearest_atom_with_the_most_spin_Å": 4.5, "neighbours": "8 O at 1.92 to 2.36 Å", "spin_on_each_atom": {"HSE06": 0.002, "DD-PBE0": 0.001, "r²SCAN": 0.002, "PBEsol": 0.004}, "spin_in_its_sphere_in_HSE06": {"d": 0.002}, "isotropic_a_MHz": {"HSE06": 4.72, "DD-PBE0": 4.48, "r²SCAN": 7.33, "PBEsol": 12.9}, "axial_b_MHz": {"HSE06": 0.55, "DD-PBE0": 0.52, "r²SCAN": 0.8, "PBEsol": 1.67}, "principal_values_in_HSE06_MHz": [5.83, 4.21, 4.13], "axis_of_b_in_HSE06": "0.00 0.97 0.23"}, {"nucleus": "¹⁷⁷Hf", "count": 1, "place_Å": "0.00 -0.14 -3.95", "from_the_nearest_atom_with_the_most_spin_Å": 2.12, "neighbours": "8 O at 1.97 to 2.40 Å", "spin_on_each_atom": {"HSE06": -0.006, "DD-PBE0": -0.006, "r²SCAN": -0.007, "PBEsol": -0.006}, "spin_in_its_sphere_in_HSE06": {"d": -0.007}, "isotropic_a_MHz": {"HSE06": 0.23, "DD-PBE0": 0.08, "r²SCAN": -0.32, "PBEsol": -1.37}, "axial_b_MHz": {"HSE06": 1.46, "DD-PBE0": 1.43, "r²SCAN": 1.39, "PBEsol": 1.54}, "principal_values_in_HSE06_MHz": [3.14, -1.65, -0.81], "axis_of_b_in_HSE06": "0.00 0.54 0.84"}], "agreement_between_methods": {"about": "Each is against HSE06. The overlap is 1 − Σ|s − s′|/Σ(|s| + |s′|) over all atoms, and is 1 where their spins are the same. The counts and the mean are over the shells above that have a principal value of 5 MHz or more in HSE06, and the mean is of the changes' sizes, in the principal value whose axis lies nearest to that of HSE06's largest. DD-PBE0 has nearly HSE06's share of exact exchange in this host, so their agreement is little test.", "DD-PBE0": {"overlap_of_the_atoms'_spins": 0.99, "shells_with_the_same_sign_of_a": "6 of 6", "same_strongest_shell": true, "mean_change_in_the_largest_principal_value_percent": 2}, "r²SCAN": {"overlap_of_the_atoms'_spins": 0.97, "shells_with_the_same_sign_of_a": "6 of 6", "same_strongest_shell": true, "mean_change_in_the_largest_principal_value_percent": 19}, "PBEsol": {"overlap_of_the_atoms'_spins": 0.89, "shells_with_the_same_sign_of_a": "6 of 6", "same_strongest_shell": true, "mean_change_in_the_largest_principal_value_percent": 54}}, "host_crystal": {"space_group": "I4_1/amd", "primitive_cell_Å": ["3.2906 3.2906 2.9854", "-3.2906 -3.2906 2.9854", "3.2906 -3.2906 -2.9854"], "supercell_matrix": [[3, 1, 1], [-1, 0, 2], [-2, -3, -2]], "nearest_image_Å": 13.7}, "run_times": ["a rough start in PBEsol or PBEsol+U, an HSE06 relaxation, and the couplings in HSE06 and then in the three other methods, in VASP (179 atoms): 14,619 s on 16 vCPUs (AMD EPYC)."]}